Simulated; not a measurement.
{"formula": "Ca2Ga2SiO6(OH)2", "space_group": "I-42m", "property": "Pockels effect", "method": {"name": "r²SCAN perturbation theory for χ⁽²⁾, the Raman tensors, the Born charges and the vibrations at Γ, in a clamped cell at 0 K and at low optical frequency", "program": "The DFT code, with our own scripts for combining those by Veithen, Gonze and Ghosez's formula", "known_error": "In our tests on ten bulk crystals with gaps over 1.5 eV in r²SCAN, a main entry was typically 16% from the measured one and 0.6 to 1.3 times it, but three or four times off against films of AlN and GaN, and other entries were rougher."}, "notes": ["r is in Voigt's notation, with x, y and z along a, b and c. Symmetry gives the entries that aren't listed, and all change sign in the inverted crystal.", "Each largest value is over all polarisations of the light and directions of the field. The field's sense, which isn't given, is the one that makes r positive, and its parts' signs follow that.", "A field E changes the refractive index n by −n³rE/2.", "The groups that contain hydrogen are held in one orientation here. In a real crystal such groups often turn or are disordered, which can average their share of the effect away.", "A direction in square brackets is a lattice vector's.", "The remaining notes are on the crystal's structure and ground state.", "The gap in r²SCAN is typically 20 to 30% too narrow, by our tests."], "values": {"largest_r_pm_per_V": 1.12, "largest_n3r_pm_per_V": 5.47, "largest_n3r_over_the_permittivity_along_the_field_pm_per_V": 0.72, "of_the_largest_r": {"light_polarised": "along [110]", "field": "along c", "electrons_part_pm_per_V": 0.39, "ions_part_pm_per_V": 0.73, "clamped_permittivity_along_the_field": 7.62, "vibrations_that_give_most": [{"frequency_cm-1": 262, "part_pm_per_V": 0.68, "kinetic_energy": "75% on O and 18% on Ga"}, {"frequency_cm-1": 154, "part_pm_per_V": 0.26, "kinetic_energy": "45% on O, 34% on Ca and 15% on Ga"}, {"frequency_cm-1": 483, "part_pm_per_V": 0.24, "kinetic_energy": "49% on O, 28% on H and 20% on Ga"}]}, "r_pm_per_V": {"r63": 1.12, "r41": 0.8}, "electrons_parts_pm_per_V": {"r63": 0.39, "r41": 0.39}, "ions_parts_pm_per_V": {"r63": 0.73, "r41": 0.41}, "refractive_indices_for_light_polarised": {"across c": 1.697, "along c": 1.696}}, "structure": {"cell": {"a": 8.935, "c": 8.91}, "sites": [["Ca", "8i", 0.1399, 0.1399, 0.3576], ["Ga", "8f", 0.2559, 0, 0], ["H", "8i", 0.1845, 0.1845, 0.6591], ["Si", "4d", 0, 0.5, 0.25], ["O", "8i", 0.1145, 0.1145, 0.6172], ["O", "8i", 0.1497, 0.1497, 0.0896], ["O", "16j", 0.0867, 0.3763, 0.8536]], "relaxed_in": "r²SCAN", "starting_structure": "a calculated one from the Materials Project"}, "ground_state": {"method": "r²SCAN", "program": "dft", "energy_above_hull_meV_per_atom": 0, "magnetic_order": "none"}, "notes_on_the_results": {"notes": ["The electrons' response keeps r²SCAN's own gap, which is about 4.4 eV on its k-mesh, though a mesh can miss the band edges. The cell is clamped, as above its acoustic resonances, so the part that a piezoelectric strain adds is left out.", "The product n³r is largest for about the same light and field as r.", "The ratio of n³r to the clamped permittivity along the field is largest for about the same light and field as r.", "The remaining notes are on the crystal's structure and ground state.", "The crystal's relaxation began in space group I-4 with 30 atoms in the primitive cell, and ended within 0.03 Å of the higher symmetry of space group I-42m."]}, "run_times": {"this_property": ["r²SCAN DFPT Raman tensors and χ⁽²⁾ with their ground state (30 atoms, 2×2×2 k-mesh, 3×3×3 k-mesh for the density and further k-points of its own for the field's response): 95 s on 16 vCPUs (AMD EPYC).", "r²SCAN DFPT Γ-point phonons, permittivity and Born charges with their ground state (30 atoms, 3×3×3 k-mesh, further k-points of its own for the field's response): 64 s on 16 vCPUs (AMD EPYC).", "Together these used 42 vCPU-minutes."]}}